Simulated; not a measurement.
{"title": "BH₃(g) → BH₂* + H*, at two bonded surface atoms (bare Si and bare Si) on otherwise H-covered Si(110)", "sort": "dissociative adsorption", "process": "epitaxy on Si from the vapour, or its doping, pretreatment or contamination", "equation": "BH₃(g) → BH₂* + H*", "surface": "H-covered Si(110): unreconstructed. Each dangling bond bears H, except at the reacting site. The site is two bonded surface atoms (Si and Si), which are bare. What it costs to uncover a site isn't counted. In the equation, * marks a group on the surface.", "molecules": ["borane"], "series": [{"series": "dissociative adsorption, as the reaction changes (crystal: Si; face: (110); cover of the other sites: H; at two bonded surface atoms (bare Si and bare Si))", "what_changes": "the reaction", "here": "BH₃(g) → BH₂* + H*"}, {"series": "dissociative adsorption, as the face changes (reaction: BH₃(g) → BH₂* + H*; crystal: Si; cover of the other sites: H)", "what_changes": "the face", "here": "(110), at two bonded surface atoms (bare Si and bare Si)"}, {"series": "dissociative adsorption, as the crystal changes (reaction: BH₃(g) → BH₂* + H*; face: (110); cover of the other sites: H; site: two bonded surface atoms)", "what_changes": "the crystal", "here": "Si, at two bonded surface atoms (bare Si and bare Si)"}, {"series": "dissociative adsorption, as the site changes (reaction: BH₃(g) → BH₂* + H*; crystal: Si; face: (110); cover of the other sites: H)", "what_changes": "the site", "here": "at two bonded surface atoms (bare Si and bare Si)"}, {"series": "dissociative adsorption, as the site's atoms change (reaction: BH₃(g) → BH₂* + H*; crystal: Si; face: (110); cover of the other sites: H; site: two bonded surface atoms)", "what_changes": "the site's atoms", "here": "at two bonded surface atoms (bare Si and bare Si)"}], "method": {"slab": "The slab has 5 atomic layers, and was built at the bulk's r²SCAN+rVV10 lattice constants. Its lowest layer is held, as is the underside's ending of H. The top's reconstruction and cover were chosen, and weren't tested against others. For this record DFT relaxed all but the 24 held atoms of the slab's 82 (Si₆₀H₂₂), in a periodic cell of 11.53 by 10.87 Å at 90° (1.25 nm²) that is 25 Å high.", "dft": "Plane-wave PAW DFT in our DFT code, with a cutoff of 510 eV (around which the plane waves fade out), a 2×2 mesh of k-points shifted from Γ by 0.5 and 0.5 of a step, Gaussian smearing of 0.02 eV and a dipole correction. Each gas is one molecule in a box, at the same cutoff. Structures were converged on r²SCAN+rVV10's own forces, to 0.03 eV/Å unless a doubt says otherwise, by our optimiser, in which a learned potential only chooses the next point. Each energy is then a single point with a search for lower electronic states, magnetic ones included. The values in HSE06-D3(BJ), rev-vdW-DF2 and RPBE are such single points on r²SCAN+rVV10's structures, and not those methods' own minima or saddles. RPBE has no dispersion term, so can put a state that dispersion binds, as it does a large adsorbed molecule, far too high.", "search": "Paths were searched with the potential PET-MAD (PET-MAD-S 1.6, learned from r²SCAN without spin), with D3(BJ) added. From 2 choices of reacting atoms it relaxed 100 poses with the bonds half made, tried to climb from 6 of them to saddles, and drove the bonds from 10 other starts, and found 9 paths, repeats included. 3 of the lowest paths were then tried in DFT. The record gives one that runs downhill from the gas if there is one, and otherwise the lowest, preferring those without side reactions. Each saddle has a negative curvature in DFT, and was followed down on both sides. A lower path, or another reaction altogether, may exist. Any barrier between the gas and the path's start wasn't searched for in DFT.", "clusters": "A value “on a cluster” is the slab's in HSE06-D3(BJ), plus the named method's less HSE06-D3(BJ)'s on H15BSi6, which is cut from each structure around the reacting atoms, with H on its 10 cut bonds. A gas is its own cluster. Those runs are our DFT code's, all-electron and scalar-relativistic, with the functionals in x2c-TZVPPall with added diffuse functions, and with no counterpoise correction. CCSD(T) is on restricted Hartree–Fock orbitals, with a frozen core and frozen natural orbitals, in x2c-TZVPPall, and MP2 adds the step to x2c-QZVPPall with diffuse functions, without extrapolating. Whatever the cluster leaves out, such as most of a molecule's binding by dispersion, stays the hybrid's. As a test of the cut, the change from r²SCAN+rVV10 to HSE06-D3(BJ) in the reaction energy differs by 0.05 eV between cluster and slab, or 2% of that value.", "zero_point_terms": "They are harmonic, from the vibrations of 12 atoms at and around the reacting bonds, with all the others held. Each is for r²SCAN+rVV10's own states, and needn't suit a method whose value is between others.", "warnings": "The optimiser's points go through the program's interface for dynamics, which can warn of a trajectory's energy whenever the search jumps to an unrelated structure. A real change of electronic state at a given structure shows against its single point, and is then listed as a doubt."}, "known_errors": ["This sort of step missed our check against measurements. Against 3 measured activation energies of hydrides' and HCl's sticking on Si(001) and Ge(001), with zero-point terms added and the lowest of our mechanisms for each, r²SCAN+rVV10 was off by 0.33 eV on average (98% of their mean size), and too low in each. On the same structures the error was 0.26 eV (77%) in HSE06-D3(BJ), 0.21 eV (62%) in rev-vdW-DF2, 0.19 eV (57%) in RPBE. An apparent activation energy of sticking is only a rough measure of the saddle's energy from the gas.", "In 94 random steps of this kind, a second search with two to four times the tries found a path more than 0.1 eV lower, or one with no barrier, in 6, where barriers averaged 1.0 eV. Six slower ones hadn't ended, and neither search can find a mechanism that wasn't among its routes.", "On our structures, mostly of non-metals, VASP's single points repeated 133 of r²SCAN+rVV10's barriers to 0.008 eV on average (1% of their mean size), and 159 reaction energies to 0.012 eV (1%). A finer k-mesh moved such values by under 0.01 eV on average (under 1%), and by 0.17 eV at most.", "Energies are electronic ones, extrapolated to no smearing, with no zero-point, thermal or entropy terms and no spin–orbit coupling. They hold for this slab and coverage, and the slab's size wasn't varied for this case."], "doubts": ["Some of these results are doubtful; see the notes after them."], "reacting_bonds": {"site_and_mechanism": "BH₂ goes to a surface Si atom and H to the other", "bonds_to_form": ["B83–Si5", "H84–Si2"], "bonds_to_break": ["B83–H84"]}, "outcome": "One saddle was found on the path.", "values": [{"quantity": "barrier, for a later part of the step", "definition": "The energy of the saddle less that of the path's start.", "eV": {"r²SCAN+rVV10": 0.03, "CCSD(T) on a cluster": -0.01, "HSE06-D3(BJ)": 0.02, "rev-vdW-DF2": 0.03, "RPBE": 0.03, "ωB97M-V on a cluster": -0.01}, "agreement": "The slab's 3 methods with dispersion span 0.01 eV.", "zero_point_term_to_add_eV": {"r²SCAN+rVV10": -0.04}}, {"quantity": "saddle's energy from the gas, for a later part of the step", "definition": "The energy of the saddle less that of the reactants apart. It's negative where the saddle lies below the gas's level.", "eV": {"r²SCAN+rVV10": -1.92, "CCSD(T) on a cluster": -1.71, "HSE06-D3(BJ)": -1.89, "rev-vdW-DF2": -1.68, "RPBE": -1.34, "ωB97M-V on a cluster": -1.75}, "agreement": "The slab's 3 methods with dispersion agree on the sign, and span 0.24 eV, or 12% of r²SCAN+rVV10's value. RPBE, without dispersion, has the same sign as r²SCAN+rVV10.", "zero_point_term_to_add_eV": {"r²SCAN+rVV10": 0.07}}, {"quantity": "reverse barrier, for a part of the step", "definition": "The energy of the saddle less that of the path's end.", "eV": {"r²SCAN+rVV10": 0.3, "CCSD(T) on a cluster": 0.4, "HSE06-D3(BJ)": 0.29, "rev-vdW-DF2": 0.33, "RPBE": 0.33, "ωB97M-V on a cluster": 0.37}, "agreement": "The slab's 3 methods with dispersion span 0.04 eV, or 13% of r²SCAN+rVV10's value.", "zero_point_term_to_add_eV": {"r²SCAN+rVV10": 0.0}}, {"quantity": "reaction energy", "definition": "The energy of the path's end less that of the reactants apart. It's negative where the step releases energy. The product is the minimum in which this path ends, and may not be the lowest.", "eV": {"r²SCAN+rVV10": -2.23, "CCSD(T) on a cluster": -2.1, "HSE06-D3(BJ)": -2.18, "rev-vdW-DF2": -2.01, "RPBE": -1.67, "ωB97M-V on a cluster": -2.12}, "agreement": "The slab's 3 methods with dispersion agree on the sign, and span 0.22 eV, or 10% of r²SCAN+rVV10's value. RPBE, without dispersion, has the same sign as r²SCAN+rVV10.", "zero_point_term_to_add_eV": {"r²SCAN+rVV10": 0.07}}], "rate_constants": {"about": "log₁₀ of rates in s⁻¹ over one saddle at one site, by harmonic transition-state theory. Each takes its method's energies, and r²SCAN+rVV10's quantum vibrations of the atoms that the zero-point terms cover, with those under 50 cm⁻¹ raised to that. The spread is that of the methods with dispersion. It isn't the whole error, since tunnelling, other paths, anharmonic motion and the other atoms' entropy are left out. None is given where a barrier is too low for the theory, or from a molecule that the method binds by under 3kT. They haven't been checked against measurements, and aren't rates of growth or etching.", "tables": [{"of": "Backwards from the path's end over the saddle. That saddle is only a later part's, and an earlier one may lie higher.", "rates": [{"celsius": 400, "log10_per_second": {"r²SCAN+rVV10": 9.9, "CCSD(T) on a cluster": 9.2, "HSE06-D3(BJ)": 10.0, "rev-vdW-DF2": 9.8, "RPBE": 9.7, "ωB97M-V on a cluster": 9.4}, "spread_in_decades": 0.8}, {"celsius": 600, "log10_per_second": {"r²SCAN+rVV10": 10.4, "CCSD(T) on a cluster": 9.9, "HSE06-D3(BJ)": 10.5, "rev-vdW-DF2": 10.3, "RPBE": 10.3, "ωB97M-V on a cluster": 10.1}, "spread_in_decades": 0.6}, {"celsius": 800, "log10_per_second": {"r²SCAN+rVV10": 10.7, "CCSD(T) on a cluster": 10.3, "HSE06-D3(BJ)": 10.8, "rev-vdW-DF2": 10.6, "RPBE": 10.6, "ωB97M-V on a cluster": 10.4}, "spread_in_decades": 0.5}, {"celsius": 1000, "log10_per_second": {"r²SCAN+rVV10": 11.0, "CCSD(T) on a cluster": 10.6, "HSE06-D3(BJ)": 11.0, "rev-vdW-DF2": 10.9, "RPBE": 10.9, "ωB97M-V on a cluster": 10.7}, "spread_in_decades": 0.4}]}]}, "states": {"about": "All of these are r²SCAN+rVV10's, unless a key names another method. An atom's number is its place in the cell, and a bonded neighbour is any atom within about 1.3 times the sum of the covalent radii, which at a saddle can be a mere contact. Energies count from the surface before the step, with any arriving gas far away. An imaginary wavenumber is from DFT's curvature along a direction that the optimiser's model gave, so its size is a lower limit. Stiff vibrations are the harmonic ones above 1300 cm⁻¹, of the atoms around the reacting bonds alone. Bader's charges are left out where their basins were doubtful, and on a slab with covalent bonds between like atoms, where their signs can mislead. Löwdin's are on another scale, and are too positive by the electrons that their orbitals miss, as their mean shows. A slab's gap and edges are those of the whole thin slab at its k-points, surface states and underside included, so they aren't the material's own. Those points omit Γ, so they can overstate even the slab's gap, and serve only to compare states. Where a molecule has no bound empty level, its LUMO is a state of its box. The dipole is the whole cell's, and is positive where its positive end is on top.", "in_order": [{"state": "the surface before the step", "is": "a minimum", "stiff_vibrations_per_cm": [2136, 2160], "bonded_neighbours_Å": {"Si2": "Si5 2.28, Si4 2.37, Si14 2.41", "Si5": "Si2 2.28, Si17 2.32, Si3 2.34"}, "loewdin_charges_e": {"Si2": -0.14, "Si5": 0.22, "mean of all atoms": 0.04}, "gap_eV": {"r²SCAN+rVV10": 1.0, "HSE06-D3(BJ)": 1.41}, "band_edges_from_the_vacuum_eV": {"r²SCAN+rVV10": {"highest_filled": -5.14, "lowest_empty": -4.15}, "HSE06-D3(BJ)": {"highest_filled": -5.35, "lowest_empty": -3.94}}, "dipole_e_Å": -0.07}, {"state": "the arriving gas", "is": "a molecule of BH₃", "lengths_Å": {"B83–H84": 1.19}, "stiff_vibrations_per_cm": [2560, 2691, 2692], "bonded_neighbours_Å": {"B83": "H85 1.19, H86 1.19, H84 1.19", "H84": "B83 1.19"}, "loewdin_charges_e": {"B83": 0.02, "H84": 0.06, "mean of all atoms": 0.05}, "homo_lumo_gap_eV": {"r²SCAN+rVV10": 6.27, "HSE06-D3(BJ)": 7.17}}, {"state": "the path's start", "is": "a minimum", "energy_eV": -1.95, "lengths_Å": {"B83–Si5": 2.05, "H84–Si2": 1.62, "B83–H84": 1.44}, "stiff_vibrations_per_cm": [1688, 2157, 2172, 2545, 2648], "bonded_neighbours_Å": {"Si2": "H84 1.62, B83 2.25, Si5 2.32, Si14 2.33, Si4 2.34", "Si5": "B83 2.05, Si2 2.32, Si3 2.33, Si17 2.34", "B83": "H85 1.19, H86 1.20, H84 1.44, Si5 2.05, Si2 2.25", "H84": "B83 1.44, Si2 1.62"}, "loewdin_charges_e": {"Si2": 0.28, "Si5": 0.1, "B83": -0.45, "H84": 0.09, "mean of all atoms": 0.04}, "gap_eV": {"r²SCAN+rVV10": 1.91, "HSE06-D3(BJ)": 2.34}, "dipole_e_Å": -0.12, "other_bonds_since_the_reactants": "Si2–B83 formed"}, {"state": "the saddle", "is": "a saddle", "energy_eV": -1.92, "lengths_Å": {"B83–Si5": 2.01, "H84–Si2": 1.55, "B83–H84": 1.74}, "angles_deg": {"H84–B83–Si5": 100, "B83–H84–Si2": 91}, "imaginary_wavenumber_per_cm": 344, "stiff_vibrations_per_cm": [1902, 2156, 2169, 2559, 2666], "bonded_neighbours_Å": {"Si2": "H84 1.55, Si4 2.34, Si14 2.34, Si5 2.34, B83 2.36", "Si5": "B83 2.01, Si3 2.33, Si17 2.34, Si2 2.34", "B83": "H85 1.19, H86 1.20, Si5 2.01, Si2 2.36", "H84": "Si2 1.55"}, "loewdin_charges_e": {"Si2": 0.21, "Si5": 0.12, "B83": -0.35, "H84": 0.04, "mean of all atoms": 0.04}, "gap_eV": {"r²SCAN+rVV10": 1.97, "HSE06-D3(BJ)": 2.4}, "dipole_e_Å": -0.1}, {"state": "the path's end", "is": "a minimum", "energy_eV": -2.23, "lengths_Å": {"B83–Si5": 1.96, "H84–Si2": 1.49, "B83–H84": 3.17}, "stiff_vibrations_per_cm": [2150, 2152, 2157, 2572, 2672], "bonded_neighbours_Å": {"Si2": "H84 1.49, Si4 2.35, Si14 2.36, Si5 2.38", "Si5": "B83 1.96, Si3 2.33, Si17 2.35, Si2 2.38", "B83": "H85 1.19, H86 1.20, Si5 1.96", "H84": "Si2 1.49"}, "loewdin_charges_e": {"Si2": 0.16, "Si5": 0.16, "B83": -0.21, "H84": -0.05, "mean of all atoms": 0.04}, "gap_eV": {"r²SCAN+rVV10": 1.94, "HSE06-D3(BJ)": 2.39}, "dipole_e_Å": -0.06}]}, "structures": {"about": "Positions in Å of the reacting groups and the atoms that hold them, with the vacuum along +z. The slab is periodic in its plane, so two bonded atoms may be printed a cell apart. The minima and saddles are r²SCAN+rVV10's.", "the path's start": "Si2 3.89 1.54 14.66; Si3 7.70 1.33 14.82; Si4 1.91 2.77 14.80; Si5 5.85 2.74 14.93; Si14 3.85 -0.08 12.99; Si17 5.75 4.12 13.04; B83 4.83 2.16 16.61; H84 4.00 1.06 16.20; H85 4.02 2.86 17.15; H86 5.58 1.47 17.25", "the saddle": "Si2 3.86 1.49 14.75; Si3 7.70 1.33 14.82; Si4 1.90 2.76 14.81; Si5 5.84 2.73 14.90; Si14 3.85 -0.07 12.99; Si17 5.75 4.12 13.02; B83 4.94 2.36 16.65; H84 3.97 0.98 16.21; H85 4.05 3.00 17.11; H86 5.59 1.62 17.34", "the path's end": "Si2 3.85 1.37 14.88; Si3 7.70 1.33 14.86; Si4 1.92 2.71 14.88; Si5 5.82 2.71 14.90; Si14 3.85 0.00 12.96; Si17 5.75 4.08 12.99; B83 5.27 3.23 16.71; H84 3.83 0.47 16.08; H85 4.46 4.07 16.94; H86 5.65 2.53 17.61"}, "notes_on_the_results": {"doubts": ["At the path's start B83–H84 parted already. No saddle was located for that, and one may lie higher."]}, "run_times": ["relaxations with the learned potential PET-MAD and D3(BJ) (82 atoms): 29 s on 8 vCPUs (AMD EPYC).", "search for the step's paths with the learned potential PET-MAD and D3(BJ) (86 atoms): 1,858 s on 16 vCPUs (AMD EPYC).", "r²SCAN+rVV10 relaxation in our DFT code, with the learned potential PET-MAD choosing the steps, 3 runs (82 to 86 atoms): 37 to 45 s each on 16 vCPUs (AMD EPYC).", "r²SCAN+rVV10 single point in our DFT code, with a search for lower electronic states, 6 runs (82 to 86 atoms): 49 to 81 s each on 16 vCPUs (AMD EPYC).", "r²SCAN+rVV10 relaxation of a molecule in our DFT code, with the learned potential PET-MAD choosing the steps (4 atoms): 18 s on 8 vCPUs (AMD EPYC).", "r²SCAN+rVV10 single point of a molecule in our DFT code, with a search for lower electronic states (4 atoms): 20 s on 8 vCPUs (AMD EPYC).", "r²SCAN+rVV10 search for saddles and their ends in our DFT code, with the learned potential PET-MAD choosing the steps (86 atoms): 303 s on 16 vCPUs (AMD EPYC).", "rev-vdW-DF2 single point of a molecule in our DFT code, with a search for lower electronic states (4 atoms): 9 s on 8 vCPUs (AMD EPYC).", "RPBE single point of a molecule in our DFT code, with a search for lower electronic states (4 atoms): 6 s on 8 vCPUs (AMD EPYC).", "HSE06-D3(BJ) single point of a molecule in our DFT code, with a search for lower electronic states (4 atoms): 12 s on 8 vCPUs (AMD EPYC).", "rev-vdW-DF2 single point in our DFT code, with a search for lower electronic states (82 atoms): 43 s on 16 vCPUs (AMD EPYC).", "RPBE single point in our DFT code, with a search for lower electronic states (82 atoms): 32 s on 16 vCPUs (AMD EPYC).", "HSE06-D3(BJ) single point in our DFT code, with a search for lower electronic states (82 atoms): 18 s on one H200.", "rev-vdW-DF2 single points on 3 structures in our DFT code, with a search for lower electronic states (86 atoms): 117 s on 16 vCPUs (AMD EPYC).", "RPBE single points on 3 structures in our DFT code, with a search for lower electronic states (86 atoms): 76 s on 16 vCPUs (AMD EPYC).", "HSE06-D3(BJ) single points on 3 structures in our DFT code, with a search for lower electronic states (86 atoms): 58 s on one H200.", "r²SCAN+rVV10 force constants by finite differences in our DFT code, 4 runs (82 to 86 atoms): 259 to 404 s each on 16 vCPUs (AMD EPYC).", "r²SCAN+rVV10 force constants by finite differences in our DFT code (4 atoms): 39 s on 8 vCPUs (AMD EPYC).", "single points of a molecule or a capped cluster in HSE06-D3(BJ), ωB97M-V, r²SCAN+rVV10, in a triple-zeta basis, in our DFT code, 5 runs (4 to 22 atoms): 3 to 17 s each on 8 vCPUs (AMD EPYC).", "CCSD(T) of a molecule or a capped cluster in a triple-zeta basis, with MP2 in a quadruple-zeta one, in our DFT code, 4 runs (18 to 22 atoms): 45 to 128 s each on 16 vCPUs (AMD EPYC).", "CCSD(T) of a molecule or a capped cluster in a triple-zeta basis, with MP2 in a quadruple-zeta one, in our DFT code (4 atoms): 4 s on 8 vCPUs (AMD EPYC)."]}